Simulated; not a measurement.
{"formula": "Eu2FeSbO7", "space_group": "Imma", "property": "Mössbauer parameters", "of": {"nucleus": "151Eu"}, "method": {"name": "r²SCAN", "program": "dft", "known_error": "In our tests its isomer shifts missed 26 measured ones by 1.3 mm/s on average, of a range of 14."}, "notes": ["The parameters are for atoms at rest. Velocities are for the γ ray of 21.54 keV. They are calculated without the U, on the structure and in the magnetic order that r²SCAN+U gave. The coupling is eQVzz, for the ground level's tabulated quadrupole moment Q of +903 mb (Stone, IAEA, INDC(NDS)-0833, 2021). A site's number counts its element's sites in the structure's order.", "The isomer shift is against EuF₃, from the density at the nucleus by a straight line that is fitted to the measured shifts of 26 sites. It spreads the shifts of Eu(II) about half as widely again as they are measured. For Eu(III) it has held only in oxides and a fluoride. Beside Cl and Br, r²SCAN left that ion partly divalent, and its shift 4 mm/s too low. We haven't compared this nucleus's calculated couplings with measured ones.", "Spin–orbit coupling is left out, which can move the gradients at and beside Eu and Sb. In our tests it moved some heavy elements' by next to nothing, and Bi's in Bi₂Se₃ by over half.", "The gradients are those of the magnetic state, whose order, uneven filling of the orbitals or slight distortion can give a site a gradient or an asymmetry that the structure's symmetry forbids.", "The remaining notes are on the crystal's structure and ground state.", "r²SCAN puts Eu's filled 4f levels too high, which narrows the gap of a compound of divalent Eu or closes it, and its volume can be 5% too small. It also binds trivalent Eu too weakly, by about 0.6 eV for each Eu atom beyond its usual error, in our test against measurement.", "Beside the open 4f shell of trivalent Ce, Eu or Yb, the gap in r²SCAN+U usually opens at the 4f levels, and was 4 to 8 times too narrow in our tests on five oxides.", "r²SCAN+U can choose the wrong magnetic order, or give one to a crystal that really has none."], "caution": "The crystal's structure or ground state is in some doubt; see the notes after the results.", "values": {"sites": {"Eu1": {"isomer_shift_mm_per_s": -0.1, "quadrupole_coupling_mm_per_s": null}, "Eu2": {"isomer_shift_mm_per_s": 0.3, "quadrupole_coupling_mm_per_s": null}}, "mean_isomer_shift_mm_per_s": 0.1}, "structure": {"cell": {"a": 7.268, "b": 7.387, "c": 10.327}, "sites": [["Eu", "4a", 0, 0, 0], ["Eu", "4c", 0.25, 0.25, 0.25], ["Fe", "4d", 0.25, 0.25, 0.75], ["Sb", "4b", 0, 0, 0.5], ["O", "4e", 0, 0.25, 0.1271], ["O", "4e", 0, 0.25, 0.4242], ["O", "4e", 0, 0.25, 0.8349], ["O", "16j", 0.2007, 0.0395, 0.6252]], "relaxed_in": "r²SCAN+U (U = 2.5 eV on Fe)", "starting_structure": "a calculated one from the Materials Project"}, "ground_state": {"method": "r²SCAN+U", "program": "dft", "energy_above_hull_meV_per_atom": 0, "magnetic_order": "ferrimagnetic"}, "notes_on_the_results": {"notes": ["At Eu1 the calculation gives a quadrupole coupling eQVzz of −21.34 mm/s, from Vzz = −17.0 towards a neighbouring O and η = 0.10, with Vzz in 10²¹ V/m².", "At Eu2 the calculation gives a quadrupole coupling eQVzz of −21.96 mm/s, from Vzz = −17.5 towards a neighbouring O and η = 0.20 to 0.24, with Vzz in 10²¹ V/m².", "No quadrupole coupling is given as a value, since the f shell isn't half full, and this calculation can't be relied on for which of its orbitals are filled.", "No hyperfine field is given, since in our tests at Eu and Gd its contact part was 3 to 8 times the whole measured field.", "The remaining notes are on the crystal's structure and ground state.", "Its Eu has a moment of about 6 μB, which marks it as trivalent, or nearly so. The real trivalent ion has no moment in its ground state, since its orbital moment, which is left out here, cancels its spin. r²SCAN+U also puts its one empty majority-spin 4f level at or just above the Fermi level, which closes any real gap or makes it far too narrow.", "In its magnetic order, a distortion shifts atoms by up to 0.01 Å, which is averaged out in the structure that is given.", "The electrons with a U may settle in several states, and this is the lowest that a search found in this cell."]}, "run_times": {"this_property": ["r²SCAN single point, 2 runs (22 atoms, spin-polarised): 32 s (45 k-points) and 4.4 min (7×7×7 k-mesh) on 16 vCPUs.", "r²SCAN single point with electric field gradients, 2 runs (22 atoms, spin-polarised): 4.9 min (700 k-points) and 5.7 min (7×7×7 k-mesh) on 16 vCPUs.", "Together these used 4.1 vCPU-hours."]}}